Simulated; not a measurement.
{"formula": "Cs3CuCl5", "space_group": "Ibam", "property": "band gap", "method": {"name": "HSE06, without phonons or spin–orbit coupling", "program": "dft", "known_error": "In our tests on 44 magnetic insulators of 3d metals, HSE06 missed the measured gap, mostly an edge of absorption, by 0.7 eV on average, and was usually too wide."}, "notes": ["The least direct gap is taken within one spin.", "Coordinates of k are in the reciprocal axes of the conventional cell.", "The remaining notes are on the crystal's structure and ground state.", "r²SCAN+rVV10 can choose the wrong magnetic order, or give one to a crystal that really has none."], "caution": "The crystal's structure or ground state is in some doubt; see the notes after the results.", "structure": {"cell": {"a": 8.971, "b": 9.137, "c": 14.613}, "sites": [["Cs", "4a", 0, 0, 0.25], ["Cs", "8j", 0.1674, 0.3391, 0], ["Cu", "4b", 0.5, 0, 0.25], ["Cl", "4c", 0, 0, 0], ["Cl", "16k", 0.1216, 0.349, 0.3446]], "relaxed_in": "r²SCAN+rVV10", "starting_structure": "a calculated one from the Alexandria database"}, "values": {"band_gap_eV": 2.29, "gap_type": "indirect", "valence_top_at": "Γ", "conduction_bottom_at": "zone-boundary point k = (0, 0, 1)", "least_direct_gap_eV": 2.33, "least_direct_gap_at": "Γ", "sizes_of_the_largest_moments_within_atomic_spheres_μB": {"Cu": 0.7}}, "ground_state": {"method": "r²SCAN+rVV10", "program": "dft", "energy_above_hull_meV_per_atom": 24, "band_gap_eV": 0.69, "magnetic_order": "ferromagnetic", "kind_of_order_is_decided_in_this_method": false}, "notes_on_the_results": {"notes": ["Both edges belong to the minority spin.", "The remaining notes are on the crystal's structure and ground state.", "The crystal's relaxation began in space group I4/mcm with 18 atoms in the primitive cell, and didn't keep that symmetry.", "The magnetic order is undecided, since the lowest states are too close to rank with confidence."]}, "run_times": {"this_property": ["HSE06 single point with band energies (18 atoms, 16 k-points, bands at 5 k-points, spin-polarised): 1.8 min on 16 vCPUs (Intel Xeon)."]}}